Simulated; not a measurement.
{"formula": "Ti8GaSi2", "space_group": "C2/m", "property": "altermagnetism and spin splitting", "method": {"name": "r²SCAN", "program": "dft", "known_error": "Its classing of a given order agreed with a second analysis for all 137 antiferromagnets in our tests, so it is as sure as the calculated order and structure."}, "notes": ["The remaining notes are on the crystal's structure and ground state.", "r²SCAN can give a metal moments that are too large, or that the real one lacks, and can choose the wrong order."], "values": {"is_altermagnet": false, "largest_spin_moment_within_a_sphere_μB": 0.67}, "structure": {"cell": {"a": 13.963, "b": 4.214, "c": 6.796, "beta": 117.72}, "sites": [["Ti", "4i", 0.0932, 0, 0.4462], ["Ti", "4i", 0.1777, 0, 0.9088], ["Ti", "4i", 0.3304, 0, 0.7557], ["Ti", "4i", 0.47, 0, 0.2514], ["Ga", "2a", 0, 0, 0], ["Si", "4i", 0.304, 0, 0.3417]], "relaxed_in": "r²SCAN", "starting_structure": "a calculated one from the Alexandria database"}, "ground_state": {"method": "r²SCAN", "program": "dft", "energy_above_hull_meV_per_atom": 74, "magnetic_order": "antiferromagnetic"}, "notes_on_the_results": {"notes": ["In the calculated order, spins are parallel out to 2.65 Å, and opposed in all of the Ti2–Ti3 pairs at 2.77 Å and in none of the Ti2–Ti2 pairs at 2.78 Å. An element's sites are numbered as they come in the structure. The real crystal's pattern can be another.", "It isn't an altermagnet, since a translation takes one spin's atoms to the other's, which makes the two spins' bands the same at every k-point. None of the orders that were searched is one."]}}